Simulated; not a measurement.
{"formula": "MoCoNi", "space_group": "Imm2", "property": "altermagnetism and spin splitting", "method": {"name": "r²SCAN", "program": "dft", "known_error": "Its classing of a given order agreed with a second analysis for all 137 antiferromagnets in our tests, so it is as sure as the calculated order and structure."}, "notes": ["The remaining notes are on the crystal's structure and ground state.", "r²SCAN puts the magnetic metals Cr, Fe and Co too low in energy beside many of their compounds, so one that has been made can seem unstable, most of all where that element is among its competing phases.", "r²SCAN can give a metal moments that are too large, or that the real one lacks, and can choose the wrong order."], "structure": {"cell": {"a": 2.667, "b": 3.531, "c": 7.723}, "sites": [["Mo", "2a", 0, 0, 0], ["Co", "2a", 0, 0, 0.3295], ["Ni", "2a", 0, 0, 0.6703]], "relaxed_in": "r²SCAN", "starting_structure": "a calculated one from the Alexandria database"}, "values": {"is_altermagnet": false, "largest_spin_moment_within_a_sphere_μB": 1.27}, "ground_state": {"method": "r²SCAN", "program": "dft", "energy_above_hull_meV_per_atom": 105, "magnetic_order": "antiferromagnetic"}, "notes_on_the_results": {"notes": ["In the calculated order, spins are opposed in all of the Co–Co pairs at 2.67 Å and in all at 3.53 Å. The real crystal's pattern can be another.", "It isn't an altermagnet, since a translation takes one spin's atoms to the other's, which makes the two spins' bands the same at every k-point. None of the orders that were searched is one."]}}